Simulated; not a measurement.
{"formula": "Ba2As6O11", "space_group": "P-1", "property": "band gap", "method": {"name": "HSE06, without phonons or spin–orbit coupling, but for the values that name the coupling", "program": "dft", "known_error": "In our tests on crystals other than halides to which it gave 4 to 6 eV, HSE06 missed 14 measured band gaps by 0.4 eV on average, nearly always too narrow, and 28 edges of absorption by as much, either way."}, "notes": ["Coordinates of k are in the reciprocal axes of the conventional cell."], "structure": {"cell": {"a": 8.344, "b": 9.099, "c": 9.373, "alpha": 73.74, "beta": 72.8, "gamma": 76.1}, "sites": [["Ba", "2i", 0.031, 0.4399, 0.2751], ["Ba", "2i", 0.4585, 0.5784, 0.2311], ["As", "2i", 0.099, 0.8951, 0.308], ["As", "2i", 0.1887, 0.1781, 0.9315], ["As", "2i", 0.2006, 0.735, 0.937], ["As", "2i", 0.2951, 0.2597, 0.5684], ["As", "2i", 0.3045, 0.828, 0.5689], ["As", "2i", 0.4172, 0.0912, 0.1827], ["O", "2i", 0.0163, 0.3158, 0.0154], ["O", "2i", 0.1038, 0.7379, 0.2429], ["O", "2i", 0.1504, 0.7874, 0.4942], ["O", "2i", 0.2065, 0.4358, 0.4795], ["O", "2i", 0.2518, 0.6858, 0.744], ["O", "2i", 0.2571, 0.3164, 0.7576], ["O", "2i", 0.2845, 0.193, 0.3095], ["O", "2i", 0.3061, 0.5623, 0.0166], ["O", "2i", 0.3199, 0.921, 0.2136], ["O", "2i", 0.3473, 0.2064, 0.0084], ["O", "2i", 0.4839, 0.6947, 0.4888]], "relaxed_in": "r²SCAN", "starting_structure": "a calculated one from the Materials Project"}, "values": {"band_gap_eV": 4.48, "gap_type": "indirect", "valence_top_at": "zone-boundary point k = (0.5, 0, 0.5)", "conduction_bottom_at": "zone-boundary point k = (0, 0, 0.5)", "least_direct_gap_eV": 4.58, "least_direct_gap_at": "zone-boundary point k = (0, 0, 0.5)", "band_gap_with_spin_orbit_eV": 4.47}, "ground_state": {"method": "r²SCAN", "program": "dft", "energy_above_hull_meV_per_atom": 0, "band_gap_eV": 3.68, "magnetic_order": "none"}, "notes_on_the_results": {"notes": ["The gap with spin–orbit coupling is HSE06's, less the 0.01 eV that the coupling takes from the gap in r²SCAN on this structure."]}, "run_times": {"this_property": ["HSE06 single point with band energies (38 atoms, 8 k-points, bands at 4 k-points): 25 s on 16 vCPUs (AMD EPYC).", "r²SCAN+SOC single point with band energies (38 atoms, 18 k-points, with a search for the band edges over many further k-points): 35 s on 16 vCPUs (AMD EPYC).", "Together these used 16 vCPU-minutes.", "Of these, the runs added for a study of the band edges with spin–orbit coupling (methods run: r²SCAN+SOC) used 9.3 vCPU-minutes.", "A calculation may also rest on runs that weren't added for it."]}}